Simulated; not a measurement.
{"formula": "Ca3SiO", "space_group": "Pnma", "property": "orbital make-up of the electronic states", "method": {"name": "r²SCAN, with Löwdin's projections of the states", "program": "our DFT code", "known_error": "In our tests on 61 crystals, our DFT code and VASP agreed within 0.05 eV on a centre and 1 point on a share nine times in ten, but another choice of orbitals often changes a share by 10 to 60% of itself, and typically moves a centre by 0.1 eV, or by 0.3 for an early metal's d and 0.7 for a metal's p."}, "notes": ["Our DFT code projects the states on free atoms' orbitals, made orthogonal by Löwdin's method, and our own script averages over energy, so counts and shares are approximate.", "A shell's centre is the mean energy of the middle 80% of its filled states, over all its element's atoms, and its marks are the means around their 10% and 90% points. Its count includes its share of the bonds, so a formally empty shell has one too.", "What a shell has below the lowest energy that is counted, as in the 2s bands of N, O and F, is left out, so its count can be short.", "Energies are from the valence-band top, and states are counted down to −12 eV. A shell may have gaps between its marks, so its centre is a mean and needn't be a level. Weight in a distant band can pull a mark far out, and the centre too.", "The shares of the highest filled and the lowest empty state are means over any states that are degenerate with them. Those within 0.3 eV can differ, since a flatter band nearby can outweigh that state.", "The rest of the states lies in shells that aren't named, such as most elements' outer s, or in no orbital, as between the atoms. Most metals' empty p shells aren't projected on, so their neighbours' counts and shares take in part of that weight.", "The empty d shell of Ca is projected on for the shares, and not for the counts.", "The d shell of Ca is wide enough to take in part of the neighbours' states, so its weight in the filled states can be too high."], "caution": "The crystal's structure or ground state is in some doubt; see the notes after the results.", "values": {"filled_shells": {"Si 3p": {"electrons_per_atom": 4.4, "centre_eV": -1.46, "lower_mark_eV": -2.3, "upper_mark_eV": -0.8}, "O 2p": {"electrons_per_atom": 5.4, "centre_eV": -4.95, "lower_mark_eV": -5.5, "upper_mark_eV": -4.5}}, "shares_within_0.3_eV_of_the_valence_band_top_percent": {"Si 3p": 76, "Ca 3d": 19, "O 2p": 1, "the rest": 5}, "shares_within_0.3_eV_of_the_conduction_band_bottom_percent": {"Ca 3d": 82, "Si 3p": 6, "the rest": 12}, "shares_of_the_highest_filled_state_percent": {"Si 3p": 89, "Ca 3d": 5, "O 2p": 2, "the rest": 4}, "shares_of_the_lowest_empty_state_percent": {"Ca 3d": 87, "the rest": 13}}, "structure": {"cell": {"a": 6.638, "b": 9.397, "c": 6.656}, "sites": [["Ca", "4c", -0.0017, 0.25, 0.0343], ["Ca", "8d", 0.2362, 0.5176, 0.2638], ["Si", "4c", 0.0056, 0.25, 0.5007], ["O", "4a", 0, 0, 0]], "relaxed_in": "r²SCAN", "starting_structure": "a measured one from the Crystallography Open Database"}, "ground_state": {"method": "r²SCAN", "program": "our DFT code", "energy_above_hull_meV_per_atom": 0, "magnetic_order": "none"}, "notes_on_the_results": {"notes": ["The remaining notes are on the crystal's structure and ground state.", "In r²SCAN, a gap as narrow as this crystal's is often half the real one, or less."]}, "run_times": {"this_property": ["Our DFT code, r²SCAN single point with density of states, 2 runs (20 atoms, 75 k-points, 486-point k-mesh for the density of states): 39 to 44 s each on 16 vCPUs.", "Of these, the runs added for the analysis of the shells used 12 vCPU-minutes.", "Of these, the runs added for the analysis of the band edges used 10 vCPU-minutes."]}}